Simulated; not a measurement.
{"formula": "LaNiSi2", "space_group": "Cmmm", "property": "electric field gradients and quadrupole couplings", "method": {"name": "r²SCAN", "program": "our DFT code", "known_error": "In our tests on 74 crystals, 83 quadrupole couplings of various elements lay typically 10% from the measured ones, and within 25% four times in five, though small ones can be far off."}, "notes": ["The gradients are for atoms at rest. Vzz is the tensor's principal value of largest size. A coupling is the size of eQVzz/h, for the isotope's tabulated quadrupole moment Q (Stone, IAEA, INDC(NDS)-0833, 2021). A site's number counts its element's sites in the structure's order.", "The gradient at Ni is less sure than the known error says. In our repeats of gradients over 0.3 × 10²¹ V/m² that passed our other checks, our DFT code's and VASP's sizes differed by over a quarter at 17 of 48 sites of Ni and 12 of 44 of Ir, against 4% of all others."], "caution": "Some of these results are doubtful; see the notes after them.", "values": {"sites": {"La": {"Vzz_1e21_V_per_m2": -3.83, "asymmetry": 0.48, "Vzz_axis": "along a", "isotope": "139La", "quadrupole_coupling_size_MHz": 19.1, "highest_NQR_line_MHz": 3.99}, "Ni": {"Vzz_1e21_V_per_m2": -2.07, "asymmetry": 0.11, "isotope": "61Ni", "quadrupole_coupling_size_MHz": 8.12, "highest_NQR_line_MHz": 4.07}, "Si1": {"Vzz_1e21_V_per_m2": -5.51, "asymmetry": 0.64}, "Si2": {"Vzz_1e21_V_per_m2": 6.62, "asymmetry": 0.51}, "Si3": {"Vzz_1e21_V_per_m2": 3.12, "asymmetry": 0.37}}}, "structure": {"cell": {"a": 4.058, "b": 16.837, "c": 4.238}, "sites": [["La", "4i", 0, 0.3549, 0], ["Ni", "4j", 0, 0.0717, 0.5], ["Si", "2a", 0, 0, 0], ["Si", "2c", 0.5, 0, 0.5], ["Si", "4j", 0, 0.2101, 0.5]], "relaxed_in": "r²SCAN", "starting_structure": "a calculated one from the Alexandria database"}, "ground_state": {"method": "r²SCAN", "program": "our DFT code", "energy_above_hull_meV_per_atom": 69, "magnetic_order": "none"}, "notes_on_the_results": {"notes": ["At Ni, Si1, Si2 and Si3, a coarser mesh of k-points may change the gradient by up to a quarter, or by 0.04 × 10²¹ V/m² where it is small.", "The remaining notes are on the crystal's structure and ground state.", "The crystal lies 69 meV per atom above another structure of this formula, one from the Materials Project in space group Cmcm."]}, "run_times": {"this_property": ["Our DFT code, r²SCAN single point with electric field gradients, 2 runs (8 atoms): 19 s (1,296 k-points) and 28 s (2,880 k-points) on 16 vCPUs (Intel Xeon)."]}}